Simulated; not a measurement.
{"formula": "HfS2", "space_group": "R-3m", "property": "lattice thermal conductivity", "of": {"temperature_K": 300}, "method": {"name": "the phonons' Boltzmann equation with three-phonon, four-phonon and isotope scattering, and wave-like tunnelling between branches, on forces from r²SCAN+rVV10", "program": "The DFT code, phono3py 4.13 and FourPhonon 1.3, with our own scripts for the force constants", "known_error": "In our test of r²SCAN+rVV10 near 300 K on 14 crystals of layers or chains, and none of molecules, it was typically a factor of 1.4 from the measured value, and mostly too high."}, "notes": ["The conductivity is a mean over directions, for the perfect lattice as it is at 0 K, whether or not that survives to this temperature.", "The force constants were fitted to the forces in 124 randomly displaced supercells, with Born charges found by perturbation theory with r²SCAN.", "Across weak bonds the value is the least sure: in three layered crystals, other random supercells moved it by 11 to 24%, and the ratio of the best direction to the worst by up to 37%.", "The strongest bonds set the cubic forces' share, which says little of a loosely held atom.", "The carriers' medians are weighted by the heat that each mode carries, and that of the free path needn't be the product of the other two. These medians follow whichever modes still carry the heat, so more scattering can raise them.", "The carriers' speed along a direction is only its part that way, and the figures that name no direction are of the mean.", "Branches are counted from the lowest at each wavevector.", "The phonons' mesh has 2,025 wavevectors, and a listed mode's share of the heat is that of all its equivalent wavevectors together. The modes nearest Γ also stand for the longer waves that the mesh misses, so their shares, and those of the lowest frequencies, depend on the mesh.", "Tunnelling between branches is in the conductivity, and is left out of the shares of the heat and of the medians. Tunnelling isn't calculated again for any figure in grains, with one isotope or without four-phonon scattering.", "The grains' walls are taken to scatter every phonon.", "Wavevectors q are in the reciprocal axes of the conventional cell.", "The values leave out spin–orbit coupling.", "The remaining notes are on the crystal's structure and ground state.", "The gap in r²SCAN+rVV10 is typically 20 to 30% too narrow, by our tests."], "structure": {"cell": {"a": 3.632, "c": 35.655}, "sites": [["Hf", "6c", 0, 0, 0.0824], ["S", "6c", 0, 0, 0.2106], ["S", "6c", 0, 0, 0.3755]], "relaxed_in": "r²SCAN+rVV10", "starting_structure": "a calculated one from the Alexandria database"}, "values": {"conductivity_W_per_m_K": 10, "conductivity_by_axis_W_per_m_K": {"a": 14, "b": 14, "c": 2.0}, "isotopically_pure_conductivity_W_per_m_K": 10, "conductivity_in_100_nm_grains_W_per_m_K": 5.9, "lattice_thermal_diffusivity_mm2_per_s": 6.3, "isochoric_heat_capacity_MJ_per_m3_K": 1.65, "heat_carriers": {"median_free_path_nm": 62, "median_speed_km_per_s": 2.9, "median_lifetime_ps": 19, "percent_of_heat_capacity_that_carries_half_the_heat": 2.1}, "heat_carriers_along_the_best_direction": {"median_speed_km_per_s": 2.6, "median_lifetime_ps": 18, "percent_of_heat_capacity_that_carries_half_the_heat": 1.2}, "heat_carriers_along_the_worst_direction": {"median_speed_km_per_s": 1.5, "median_lifetime_ps": 48, "percent_of_heat_capacity_that_carries_half_the_heat": 0.25}, "frequency_below_which_heat_is_carried_cm-1": {"50%": 60, "90%": 124}, "percent_of_heat_by_frequency_cm-1": {"0 to 40": 41, "40 to 60": 9, "60 to 80": 14, "80 to 100": 15, "100 to 120": 10, "120 to 140": 6, "140 to 160": 1, "over 160": 5}, "percent_of_heat_by_branch": {"1": 10, "2": 14, "3": 11, "4": 18, "5": 23, "6": 19, "7 to 18": 5}, "modes_that_carry_the_most_heat": [{"branch": 4, "at": "q = (1/15, 0, 0)", "equivalent_wavevectors": 6, "frequency_cm-1": 36, "speed_km_per_s": 4.9, "lifetime_ps": 52, "percent_of_heat": 2.6}, {"branch": 2, "at": "q = (1/15, 0, 0)", "equivalent_wavevectors": 6, "frequency_cm-1": 22, "speed_km_per_s": 3.0, "lifetime_ps": 130, "percent_of_heat": 2.4}, {"branch": 4, "at": "q = (0, 1/15, 1/3)", "equivalent_wavevectors": 6, "frequency_cm-1": 36, "speed_km_per_s": 4.9, "lifetime_ps": 52, "percent_of_heat": 2.2}, {"branch": 4, "at": "q = (1/15, 0, 1/3)", "equivalent_wavevectors": 6, "frequency_cm-1": 36, "speed_km_per_s": 4.8, "lifetime_ps": 52, "percent_of_heat": 2.2}, {"branch": 2, "at": "q = (1/15, 0, 1/3)", "equivalent_wavevectors": 6, "frequency_cm-1": 22, "speed_km_per_s": 2.9, "lifetime_ps": 140, "percent_of_heat": 2.1}, {"branch": 2, "at": "q = (0, 1/15, 1/3)", "equivalent_wavevectors": 6, "frequency_cm-1": 23, "speed_km_per_s": 2.9, "lifetime_ps": 110, "percent_of_heat": 1.7}, {"branch": 4, "at": "q = (0, 1/15, 2/3)", "equivalent_wavevectors": 6, "frequency_cm-1": 36, "speed_km_per_s": 4.8, "lifetime_ps": 56, "percent_of_heat": 1.7}, {"branch": 4, "at": "q = (1/15, 0, 2/3)", "equivalent_wavevectors": 6, "frequency_cm-1": 37, "speed_km_per_s": 4.5, "lifetime_ps": 54, "percent_of_heat": 1.4}], "heat_capacity_weighted_anharmonic_linewidth_percent_of_frequency": 2.9, "cubic_forces_at_classical_thermal_displacements_percent_of_harmonic": 17, "four_phonon_percent_of_heat_carrying_phonons_scattering": 10, "tunnelling_percent_of_conductivity": 1}, "ground_state": {"method": "r²SCAN+rVV10", "program": "dft", "energy_above_hull_meV_per_atom": 0, "magnetic_order": "none"}, "notes_on_the_results": {"notes": ["The conductivity would be 14% higher without four-phonon scattering, and 8% lower in the relaxation-time approximation.", "Our own correction for the longest sound waves, which phono3py's mesh samples poorly, gives 8% of the conductivity.", "A separate calculation of its harmonic spectrum, by frozen waves, found no imaginary mode at its own wavevectors."]}, "run_times": {"this_property": ["Drawing of randomly displaced supercells: 1 s on 4 vCPUs (AMD EPYC).", "r²SCAN+rVV10 single point, 98 runs: from 6 s (30 atoms, 10 k-points) to 17 s (30 atoms, 20 k-points) on 16 vCPUs (AMD EPYC), summing to 16 min.", "r²SCAN+rVV10 single point, 30 runs (18 atoms): from 8 s (18 k-points) to 17 s (20 k-points) on 4 vCPUs (AMD EPYC), summing to 5.8 min.", "r²SCAN DFPT permittivity and Born charges with their ground state (6 atoms, 128 k-points, 128-point k-mesh for the density and further k-points of its own for the field's response): 44 s on 4 vCPUs (AMD EPYC).", "phono3py and FourPhonon, phonon Boltzmann transport with three-phonon scattering and randomly sampled four-phonon processes, after a fit of force constants to given forces (6 atoms, 2,025 three-phonon q-points): 2.9 min on 16 vCPUs (AMD EPYC).", "Together these used 5.5 vCPU-hours."]}}